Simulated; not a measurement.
{"formula": "Fe6Co", "space_group": "C2/m", "property": "magnetic ground state among collinear orders", "method": {"name": "r²SCAN", "program": "dft", "known_error": "On metals of V to Ni other than oxides and halides in our tests, it told rightly whether a magnet has a net moment or is an antiferromagnet in 82 of 96, made strong magnets' net moments 14% too large on average, and gave moments to 13 of 22 that have no magnetic order. Its competing phases and elements may have used one too. Put on one zero, their energies agreed within 0.13 meV per atom in nine of ten, but about one magnetic run in fifty ended in another state."}, "notes": ["The moments are spins alone, and a site's is that within a sphere whose radius is about 0.4 of its atom's shortest bond.", "A label such as Fe1 counts that element's sites, in the structure's order.", "Moments that are too large can reverse the polarisation's sign, as they do in iron.", "r²SCAN puts the magnetic metals Cr, Fe and Co too low in energy beside many of their compounds, so one that has been made can seem unstable, most of all where that element is among its competing phases.", "In our tests r²SCAN made most magnetic metals' net moments too large, a few by over half. A weak moment can be several times too large, and even a large one may not be real."], "caution": "Some of these results are doubtful; see the notes after them.", "structure": {"cell": {"a": 9.049, "b": 2.841, "c": 6.37, "beta": 97.97}, "sites": [["Fe", "4i", 0.1433, 0, 0.4308], ["Fe", "4i", 0.2898, 0, 0.8591], ["Fe", "4i", 0.429, 0, 0.282], ["Co", "2a", 0, 0, 0]], "relaxed_in": "r²SCAN", "starting_structure": "a calculated one from the Alexandria database"}, "values": {"magnetic_order": "ferromagnetic", "kind_of_order_is_decided_in_this_method": true, "net_moment_μB_per_formula_unit": 17.7, "magnetisation_T": 2.54, "site_moments_μB": {"Fe1": 2.74, "Fe2": 2.82, "Fe3": 2.85, "Co": 1.9}, "spin_polarisation_at_fermi_level_percent": -54, "list_of_orders": [{"order": "parallel spins", "energy_meV_per_magnetic_atom": 0}, {"order": "spins opposed in none of the Co–Fe3 pairs at 2.44 Å, none of the Co–Fe2 pairs at 2.44 Å, all of the Fe1–Fe1 pairs at 2.46 Å, none of the Fe1–Fe2 pairs at 2.47 Å and none of the Fe2–Fe2 pairs at 2.47 Å", "energy_meV_per_magnetic_atom": 151}, {"order": "spins opposed in none of the Co–Fe3 pairs at 2.44 Å, none of the Co–Fe2 pairs at 2.44 Å, all of the Fe1–Fe1 pairs at 2.46 Å, none of the Fe1–Fe2 pairs at 2.47 Å and all of the Fe2–Fe2 pairs at 2.47 Å", "energy_meV_per_magnetic_atom": 219}, {"order": "spins opposed in all of the Co–Fe3 pairs at 2.44 Å, none of the Co–Fe2 pairs at 2.44 Å, none of the Fe1–Fe1 pairs at 2.46 Å, none of the Fe1–Fe2 pairs at 2.47 Å and all of the Fe2–Fe2 pairs at 2.47 Å", "energy_meV_per_magnetic_atom": 278}]}, "ground_state": {"method": "r²SCAN", "program": "dft", "energy_above_hull_meV_per_atom": 1}, "notes_on_the_results": {"notes": ["By their coarse meshes of k-points, the list's energies can be several meV off.", "The polarisation is averaged over about 0.1 eV, and is negative since it favours the minority spin.", "This is the lowest state found from 38 collinear starts. The list's distances and energies, per Fe or Co atom, are from rougher runs with fewer k-points, on the structure relaxed from parallel spins. With the two compared states relaxed and with the full k-points, the best other state lies 144 meV per Fe or Co atom higher. The list leaves out further states, from +249 up."]}}